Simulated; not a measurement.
{"material": "amorphous SiO₂/largely crystalline HfO₂ with an oxide layer of 50% Sn and 50% W, at 10.9×10¹⁴ cations/cm²", "family": "thinner and thicker dipole layers between amorphous silica and largely crystalline hafnia", "design": {"dopant": "W", "codopant": "Sn", "share": 50, "cations": 12}, "added_cations_1e14_per_cm2": {"Sn": 5.44, "W": 5.44}, "method": "Learned potentials made this structure. NEP89 quenched the two films, and PET-MAD relaxed them, and then, with every mass set to 25 u, melted the middle of the stack at 5000 K, held it at 3200 K for 4.5 ps, cooled it to 1400 K in 9 ps and then to 100 K, and relaxed it. r²SCAN at 500 eV (PAW, Γ point, dipole correction) then relaxed it for up to 12 steps, towards 0.12 eV/Å. Atoms tagged 0 stayed where the potentials put them, and those tagged 2 moved as one body. The undoped stacks' and crystalline oxides' values were calculated beforehand in the DFT code, with the same PAW files. A threshold shift is the vacuum step of a blank, which is the same stack with a layer of HfO₂, less this stack's. The blank's layer has as many cations as this one. What HSE06 adds to the blank is taken from a blank with eight. No cell was tested for whether bonds still join the silica to the hafnia.", "check_against_measurements": "At this dose the method failed its check. With La, Al and Y, mean shifts from the blank were 0.37 V off, where predicting no shift gives 0.29, though the three came out in the measured order. From the stack with no layer, which wasn't the check's zero, they were 0.20 V off. The measured values were interpolated or scaled from other doses, and the other elements and quantities are unchecked at this one. No measured shift was compared for Sn. No measured shift was compared for W.", "limits": "There is no silicon channel, gate metal or fixed charge, and the layer was put at the interface by hand. The potentials have no explicit long-range electrostatics. PET-MAD's energies favour large dipoles more than r²SCAN's do, so it probably exaggerates differences between layers. The slab's free faces can set its gap. The melt's height is fixed by an assumed volume for each oxide, which the added thickness mostly repeats.", "note": "This is one small glass. Its step scatters from glass to glass by 0.6 to 1.2 V, depending on the layer, so only the mean of many is a prediction. A state's shares are as the DFT code divides it among the atoms, and another division would give other shares.", "zero_of_the_shifts": "The blank only adds HfO₂ to HfO₂, which should shift nothing, yet its vacuum step lies 0.41 ± 0.05 V from that of the stack with no layer, for an unknown cause. So the zero of these shifts is unsure by about that much, and those from the blank were mostly more negative than the measured ones.", "threshold_shift_of_all_cells_V": {"mean": -0.424, "standard_error": 0.084, "cells": 115, "mean_from_the_stack_with_no_layer": -0.031}, "r2SCAN": {"vacuum_step_hafnia_less_silica_eV": -1.688, "slab_gap_eV": 2.247, "highest_filled_state_shares": {"O": 0.53, "Si": 0.01, "Hf": 0.0, "W": 0.01, "Sn": 0.44}, "lowest_empty_state_shares": {"O": 0.39, "Si": 0.0, "Hf": 0.02, "W": 0.58, "Sn": 0.01}, "threshold_shift_V": -0.157, "largest_force_left_eV_per_angstrom": 0.099, "dopants": {"Sn": {"effective_coordination_number": 4.51, "oxygen_bond_angstrom": 2.008, "share_of_its_oxygens_on_Si": 0.29, "share_of_its_oxygens_on_Hf": 0.29}, "W": {"effective_coordination_number": 4.19, "oxygen_bond_angstrom": 1.809, "share_of_its_oxygens_on_Si": 0.08, "share_of_its_oxygens_on_Hf": 0.33}}, "Si_O_Si_bridges": 42, "oxygens_on_one_Si": 12, "O_O_bonds": 1}, "structure_from_the_learned_potentials": {"cell_angstrom": [10.5, 10.5, 32.0], "elements": "O O Si O O O O Si Si O O Si O O O Si O O Si Si Si O O Si O O O Si O O Si Si O O O O O Si Si O O O Si Si O O Si O O Si O O O O O O O O O Si O Si Si O O O O Si Si O O Si O Hf O Hf O Hf Hf O O Hf Hf O O O O Hf O O O O O O O Hf O Hf O Hf O Hf O O Hf O O Hf O O O Hf O Hf O O O O O Hf O O O Hf O O O O Hf Hf O Hf Hf Hf O O O Hf O O O O O Hf O O O W O O Sn O O O O O O O O O W O Sn O O Sn O O O W O O O O Sn O Sn Sn O W O O O W W O", "tags": "011101000101001110010010000011001100010010101110111010100001101011110111112211121121222211222112111112122111222222221111121112121221121222211222111111111111111111111111111111111111111111", "positions_angstrom": [[2.293, 9.936, 7.31], [7.646, 0.628, 10.234], [5.819, 7.832, 12.329], [2.917, 5.105, 11.019], [10.026, 10.475, 7.515], [7.114, 8.827, 12.492], [7.614, 9.796, 6.207], [3.198, 8.731, 6.716], [0.568, 2.601, 8.783], [3.558, 2.648, 10.285], [9.346, 1.275, 5.419], [4.318, 1.62, 11.278], [1.461, 1.271, 8.791], [9.196, 4.045, 5.55], [3.518, 1.137, 12.574], [6.725, 6.042, 9.902], [9.994, 8.374, 11.57], [6.15, 9.936, 8.362], [1.002, 10.329, 8.21], [6.702, 3.553, 11.787], [3.392, 6.002, 7.592], [3.493, 7.612, 7.869], [6.241, 4.347, 13.138], [0.441, 7.893, 5.916], [5.853, 1.203, 6.401], [0.282, 7.858, 7.557], [1.754, 5.787, 7.659], [6.083, 5.442, 6.858], [8.364, 6.418, 10.031], [4.896, 0.327, 10.455], [0.398, 6.431, 8.368], [9.341, 2.633, 6.339], [5.658, 2.354, 11.755], [4.692, 4.659, 21.064], [2.081, 8.043, 5.644], [0.166, 2.857, 7.241], [4.703, 9.292, 6.234], [2.98, 4.068, 9.793], [6.062, 10.117, 6.746], [10.09, 9.16, 5.334], [8.326, 9.877, 21.082], [6.029, 2.026, 8.861], [2.249, 5.148, 12.508], [9.2, 10.286, 6.11], [0.694, 9.522, 9.586], [1.437, 3.808, 9.362], [0.284, 9.74, 11.132], [9.614, 5.577, 7.772], [9.805, 0.512, 11.506], [9.494, 1.964, 18.773], [9.72, 2.392, 9.688], [6.267, 6.156, 8.301], [3.11, 0.527, 18.847], [4.55, 5.86, 6.391], [1.576, 9.885, 12.01], [10.116, 6.56, 5.404], [7.469, 5.895, 6.084], [5.995, 3.833, 6.862], [8.076, 2.392, 7.319], [6.196, 0.556, 9.525], [1.041, 6.62, 16.011], [9.087, 5.544, 6.195], [8.822, 1.612, 10.787], [3.85, 4.76, 8.562], [8.922, 5.995, 11.349], [1.032, 6.291, 12.428], [5.93, 7.062, 10.884], [10.4, 6.814, 11.38], [6.465, 2.39, 7.344], [6.553, 4.538, 10.496], [0.561, 6.591, 9.924], [5.156, 5.344, 13.874], [6.472, 4.678, 22.971], [8.198, 0.731, 22.524], [4.712, 0.55, 24.656], [8.204, 1.812, 26.235], [6.368, 7.217, 22.252], [1.178, 5.991, 22.544], [2.945, 3.329, 21.398], [6.45, 2.963, 26.664], [2.754, 8.367, 19.321], [6.559, 8.842, 20.632], [9.95, 4.398, 25.133], [9.834, 1.961, 22.691], [4.712, 5.8, 24.651], [9.957, 0.522, 26.609], [1.201, 0.556, 24.652], [4.706, 7.06, 26.232], [8.404, 7.372, 20.743], [4.791, 5.4, 17.995], [9.96, 8.213, 26.662], [8.208, 8.528, 24.849], [4.709, 8.527, 24.844], [6.499, 10.017, 23.01], [9.048, 0.488, 14.594], [4.705, 1.812, 26.235], [9.383, 8.365, 16.735], [4.836, 5.984, 22.586], [9.84, 7.134, 22.856], [6.379, 3.497, 20.978], [2.233, 5.945, 18.489], [1.202, 1.813, 26.234], [0.2, 0.958, 18.611], [1.201, 3.28, 24.842], [1.204, 7.063, 26.229], [2.817, 9.911, 23.028], [6.035, 3.23, 18.917], [10.015, 3.432, 21.261], [6.461, 0.522, 26.607], [4.704, 3.274, 24.84], [2.954, 5.77, 26.594], [9.957, 9.65, 25.136], [8.2, 5.806, 24.652], [2.953, 4.393, 25.13], [8.202, 3.279, 24.844], [1.196, 5.803, 24.649], [3.045, 1.865, 22.815], [1.216, 4.73, 20.899], [5.096, 7.357, 19.803], [9.938, 8.585, 21.419], [3.148, 7.061, 22.567], [2.954, 8.21, 26.66], [4.612, 9.41, 21.371], [4.798, 0.643, 22.466], [10.0, 4.648, 22.93], [6.455, 5.77, 26.608], [2.874, 4.609, 23.002], [6.454, 8.212, 26.666], [4.854, 1.326, 18.926], [6.46, 9.646, 25.138], [8.212, 0.555, 24.653], [1.206, 0.848, 22.574], [8.138, 6.064, 22.412], [6.453, 4.397, 25.134], [6.613, 1.989, 22.303], [9.952, 2.964, 26.662], [2.954, 0.521, 26.602], [8.206, 7.06, 26.236], [2.953, 2.962, 26.66], [7.238, 8.455, 18.666], [10.043, 9.923, 23.005], [1.207, 8.53, 24.838], [9.951, 5.772, 26.604], [2.958, 9.646, 25.135], [2.851, 3.327, 19.181], [4.27, 7.923, 17.085], [1.226, 2.255, 21.111], [3.908, 7.046, 18.498], [6.519, 1.39, 15.084], [8.153, 2.766, 11.757], [8.334, 9.31, 13.922], [9.833, 8.135, 14.263], [3.591, 5.435, 13.421], [4.561, 2.087, 20.874], [9.76, 3.273, 14.868], [8.751, 2.058, 20.233], [4.421, 8.609, 12.339], [5.565, 0.033, 17.419], [1.255, 10.024, 20.937], [6.806, 9.096, 15.293], [5.685, 10.429, 15.685], [1.302, 9.324, 16.915], [1.447, 9.98, 18.802], [10.321, 3.501, 18.948], [8.158, 4.53, 21.029], [1.121, 2.518, 14.491], [6.093, 0.195, 19.95], [10.283, 8.679, 19.272], [5.096, 4.875, 15.451], [5.567, 3.972, 17.06], [1.144, 7.477, 21.21], [9.046, 6.105, 18.301], [8.504, 1.767, 17.536], [1.549, 3.807, 13.004], [2.791, 8.647, 21.404], [4.584, 2.52, 16.935], [8.402, 2.137, 15.6], [3.112, 9.783, 13.148], [5.816, 6.802, 13.604], [1.536, 4.253, 18.465], [4.107, 10.26, 14.898], [2.023, 8.64, 14.411], [7.204, 3.706, 16.418], [0.696, 8.223, 15.574], [8.899, 7.814, 18.362], [1.628, 3.801, 16.82]]}, "structure_after_r2SCAN": {"cell_angstrom": [10.5, 10.5, 32.0], "elements": "O O Si O O O O Si Si O O Si O O O Si O O Si Si Si O O Si O O O Si O O Si Si O O O O O Si Si O O O Si Si O O Si O O Si O O O O O O O O O Si O Si Si O O O O Si Si O O Si O Hf O Hf O Hf Hf O O Hf Hf O O O O Hf O O O O O O O Hf O Hf O Hf O Hf O O Hf O O Hf O O O Hf O Hf O O O O O Hf O O O Hf O O O O Hf Hf O Hf Hf Hf O O O Hf O O O O O Hf O O O W O O Sn O O O O O O O O O W O Sn O O Sn O O O W O O O O Sn O Sn Sn O W O O O W W O", "tags": "011101000101001110010010000011001100010010101110111010100001101011110111112211121121222211222112111112122111222222221111121112121221121222211222111111111111111111111111111111111111111111", "positions_angstrom": [[2.293, 9.936, 7.31], [7.668, 0.634, 10.222], [5.908, 7.871, 12.238], [2.971, 5.118, 10.995], [10.026, 10.475, 7.515], [7.211, 8.87, 12.308], [7.614, 9.796, 6.207], [3.198, 8.731, 6.716], [0.568, 2.601, 8.783], [3.555, 2.644, 10.279], [9.346, 1.275, 5.419], [4.374, 1.679, 11.281], [1.461, 1.271, 8.791], [9.196, 4.045, 5.55], [3.649, 1.215, 12.633], [6.806, 6.053, 9.866], [10.16, 8.426, 11.676], [6.15, 9.936, 8.362], [1.002, 10.329, 8.21], [6.804, 3.592, 11.734], [3.392, 6.002, 7.592], [3.493, 7.612, 7.869], [6.369, 4.453, 13.04], [0.441, 7.893, 5.916], [5.853, 1.203, 6.401], [0.282, 7.858, 7.557], [1.754, 5.787, 7.659], [6.083, 5.442, 6.858], [8.42, 6.548, 10.03], [4.936, 0.36, 10.488], [0.398, 6.431, 8.368], [9.341, 2.633, 6.339], [5.701, 2.454, 11.706], [5.022, 4.677, 20.815], [2.081, 8.043, 5.644], [0.166, 2.857, 7.241], [4.703, 9.292, 6.234], [2.985, 4.065, 9.786], [6.062, 10.117, 6.746], [10.09, 9.16, 5.334], [8.655, 9.805, 20.842], [6.029, 2.026, 8.861], [2.373, 5.175, 12.506], [9.2, 10.286, 6.11], [0.675, 9.494, 9.556], [1.436, 3.807, 9.373], [0.388, 9.796, 11.106], [9.614, 5.577, 7.772], [9.832, 0.495, 11.495], [9.797, 1.91, 18.552], [9.726, 2.388, 9.682], [6.267, 6.156, 8.301], [3.435, 0.523, 18.622], [4.55, 5.86, 6.391], [1.759, 10.077, 11.818], [10.116, 6.56, 5.404], [7.469, 5.895, 6.084], [5.995, 3.833, 6.862], [8.076, 2.392, 7.319], [6.213, 0.56, 9.523], [1.304, 6.568, 15.806], [9.087, 5.544, 6.195], [8.85, 1.599, 10.783], [3.85, 4.76, 8.562], [8.956, 6.106, 11.358], [1.105, 6.26, 12.423], [5.957, 7.014, 10.848], [10.484, 6.835, 11.401], [6.465, 2.39, 7.344], [6.744, 4.529, 10.406], [0.588, 6.622, 9.922], [5.296, 5.436, 13.792], [6.814, 4.72, 22.689], [8.548, 0.75, 22.216], [5.059, 0.595, 24.374], [8.551, 1.857, 25.953], [6.786, 7.251, 21.999], [1.528, 5.993, 22.272], [3.285, 3.344, 21.129], [6.797, 3.008, 26.382], [3.098, 8.386, 19.09], [6.859, 8.865, 20.398], [10.297, 4.443, 24.851], [10.174, 1.99, 22.454], [5.058, 5.845, 24.369], [10.304, 0.566, 26.327], [1.547, 0.6, 24.37], [5.053, 7.104, 25.95], [8.866, 7.289, 20.437], [5.138, 5.389, 17.872], [10.306, 8.258, 26.38], [8.554, 8.573, 24.567], [5.056, 8.572, 24.562], [6.848, 10.047, 22.728], [9.322, 0.329, 14.445], [5.052, 1.857, 25.953], [9.687, 8.342, 16.664], [5.21, 6.056, 22.284], [10.194, 7.163, 22.622], [6.697, 3.513, 20.735], [2.561, 5.977, 18.261], [1.548, 1.858, 25.952], [0.51, 0.925, 18.321], [1.548, 3.324, 24.56], [1.55, 7.108, 25.947], [3.148, 9.938, 22.754], [6.378, 3.218, 18.679], [10.335, 3.42, 20.998], [6.807, 0.567, 26.325], [5.051, 3.319, 24.558], [3.3, 5.815, 26.312], [10.304, 9.695, 24.854], [8.546, 5.85, 24.37], [3.299, 4.438, 24.848], [8.548, 3.323, 24.562], [1.542, 5.848, 24.367], [3.396, 1.895, 22.544], [1.518, 4.752, 20.579], [5.357, 7.315, 19.714], [10.31, 8.595, 21.182], [3.505, 7.094, 22.327], [3.301, 8.255, 26.378], [4.947, 9.435, 21.136], [5.157, 0.682, 22.194], [10.34, 4.678, 22.644], [6.802, 5.815, 26.326], [3.182, 4.635, 22.713], [6.801, 8.257, 26.384], [5.18, 1.314, 18.671], [6.806, 9.69, 24.856], [8.559, 0.6, 24.372], [1.544, 0.877, 22.307], [8.522, 6.057, 22.143], [6.8, 4.442, 24.853], [6.942, 2.013, 22.058], [10.298, 3.009, 26.38], [3.301, 0.566, 26.321], [8.552, 7.105, 25.954], [3.3, 3.007, 26.378], [7.516, 8.312, 18.491], [10.385, 9.968, 22.729], [1.553, 8.575, 24.556], [10.297, 5.816, 26.322], [3.304, 9.691, 24.853], [3.133, 3.356, 18.912], [4.695, 7.904, 16.929], [1.567, 2.276, 20.86], [4.254, 7.023, 18.315], [6.768, 1.285, 14.834], [8.214, 2.742, 11.781], [8.569, 9.21, 13.657], [9.879, 7.903, 14.227], [3.731, 5.545, 13.357], [4.896, 2.112, 20.601], [10.012, 3.149, 14.711], [9.099, 1.954, 20.047], [4.512, 8.647, 12.234], [5.922, -0.004, 17.232], [1.582, 10.034, 20.683], [7.072, 9.013, 15.096], [5.948, 10.333, 15.492], [1.616, 9.247, 16.698], [1.769, 9.957, 18.542], [10.598, 3.444, 18.752], [8.494, 4.502, 20.766], [1.415, 2.462, 14.487], [6.435, 0.225, 19.752], [10.634, 8.643, 19.067], [5.274, 4.92, 15.349], [5.852, 3.948, 16.87], [1.516, 7.48, 20.974], [9.466, 6.004, 18.078], [8.754, 1.737, 17.354], [1.78, 3.81, 13.05], [3.138, 8.669, 21.148], [4.863, 2.498, 16.73], [8.647, 2.007, 15.395], [3.228, 9.83, 13.058], [5.949, 6.898, 13.553], [1.792, 4.306, 18.283], [4.33, 10.134, 14.792], [2.029, 8.678, 14.152], [7.435, 3.638, 16.134], [0.833, 8.154, 15.429], [9.215, 7.696, 18.275], [1.81, 3.863, 16.626]]}, "run_times": ["melt and quench of 2 cells with the learned potential PET-MAD, 64 runs (186 atoms): 2,515 to 9,291 s each on 4 vCPUs (AMD EPYC, Intel Xeon).", "r²SCAN relaxation, 127 runs (186 atoms): 167 to 864 s each on 16 vCPUs (AMD EPYC, Intel Xeon).", "HSE06 single point, 4 runs (186 atoms): 613 to 890 s each on 16 vCPUs (AMD EPYC)."]}